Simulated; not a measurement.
{"formula": "AsP", "space_group": "P2/m", "property": "one free layer's structure and bands, and the energy to peel it off the crystal", "method": {"name": "r²SCAN+rVV10, with HSE06 for the gap that is marked so", "program": "dft", "known_error": "In our tests its exfoliation energies lay within the wide scatter of measurements for three crystals and 35% under the one measurement for a fourth, the gaps of 11 monolayers were on average a fifth narrower than tunnelling spectra give on a substrate (which itself narrows them), and the ionisation energies of three dichalcogenides were within 0.15 eV of the usual values on a substrate, so that with the narrow gaps their affinities came out 0.4 to 0.6 eV too large, while wide-gap BN's ionisation energy was 1.5 eV too small. Those tests were all without HSE06."}, "notes": ["The layer's values leave out spin–orbit coupling.", "The layer was relaxed with about 14 Å of vacuum between its images, keeping its symmetry, and wasn't tested for distortions or unstable vibrations. Its cell is converged to about 0.3% by its stress, with any steps made between relaxations in fixed cells.", "The space group and the ground state are the bulk crystal's, as are the sizes of the errors in the later notes, though their warnings about the method hold for the layer too."], "caution": "Some of these results are doubtful; see the notes after them.", "structure": {"free_layer": {"layer_group_in_its_standard_setting": "p2/m11", "cell": {"a": 3.46, "b": 4.656, "gamma": 90.0}, "columns": ["element", "x", "y", "height_Å"], "atoms": [["As", 0.0, 0.0929, -1.173], ["As", 0.0, 0.9071, 1.173], ["P", 0.5, 0.4318, -1.06], ["P", 0.5, 0.5682, 1.06]], "relaxed_in": "r²SCAN+rVV10"}, "bulk_crystal": {"cell": {"a": 4.522, "b": 3.48, "c": 5.783, "beta": 105.17}, "sites": [["As", "2m", 0.02, 0, 0.2851], ["P", "2n", 0.3767, 0.5, 0.3072]], "relaxed_in": "r²SCAN+rVV10", "starting_structure": "a calculated one from the Alexandria database"}}, "values": {"exfoliation_energy_meV_per_Å2": 23.5, "exfoliation_energy_meV_per_atom": 92, "exfoliation_energy_from_a_better_stacking_meV_per_Å2": 26.3, "layer_band_gap_eV": 1.08, "layer_gap_is_direct": true, "layer_valence_top_at": "Γ", "layer_conduction_bottom_at": "Γ", "layer_band_gap_hse06_eV": 1.53, "layer_ionisation_energy_eV": 5.08, "layer_electron_affinity_eV": 4.0, "layer_magnetic_order": "none", "layer_thickness_between_outermost_nuclei_Å": 2.35, "layer_strain_when_freed_percent": {"least": -0.6, "greatest": 3.0}, "layer_spacing_in_the_crystal_Å": 5.58, "shortest_contact_between_layers_Å": 3.25}, "ground_state": {"method": "r²SCAN+rVV10", "program": "dft", "energy_above_hull_meV_per_atom": 37, "magnetic_order": "none"}, "notes_on_the_results": {"notes": ["By an estimate from runs of rigid layers, the crystal would gain 2.8 meV/Å² by sliding its layers to another stacking.", "Where the edges lie is less sure than the gap, since other valleys may come close.", "In HSE06, by the DFT code, at the same positions and without spin–orbit coupling, the layer's gap is 1.53 eV, direct or nearly so. The crystal's gap in HSE06 is zero.", "The shortest contact between the crystal's layers is As–As, which may be partly a chemical bond, unlike those in the van der Waals crystals of our tests.", "The remaining notes are on the crystal's structure and ground state.", "Another structure of this formula, one from the Materials Project in space group C2/m, lies 12 meV per atom below the crystal.", "The ground state's bands, in r²SCAN+rVV10, touch or overlap only slightly, and that functional can close a real gap."]}, "run_times": {"this_property": ["r²SCAN+rVV10 single point, 7 runs (4 atoms, 2,304 k-points): 9 to 17 s each on 16 vCPUs (AMD EPYC), summing to 88 s.", "r²SCAN+rVV10 single point, 2 runs (4 atoms, cell with vacuum): 6 s (35 k-points) and 14 s (192 k-points) on 4 vCPUs (AMD EPYC).", "r²SCAN+rVV10 relaxation in a fixed cell, 5 runs (4 atoms, 192 k-points, cell with vacuum): from 9 s (4 steps) to 13 s (7 steps) on 16 vCPUs (AMD EPYC), summing to 57 s.", "r²SCAN+rVV10 single point with band energies, 2 runs (4 atoms, 35 k-points, cell with vacuum): 6 s (bands at 11 k-points) and 9 s (bands at 84 k-points) on 4 vCPUs (AMD EPYC).", "HSE06 single point with band energies, 2 runs (4 atoms): 9 s (180 k-points, bands at 8 k-points) and 10 s (70 k-points, bands at 5 k-points) on 16 vCPUs (AMD EPYC).", "Together these used 46 vCPU-minutes."]}}